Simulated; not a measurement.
{"formula": "ZrTi2Ni", "space_group": "Cmcm", "property": "optical response and colour of a metal", "method": {"name": "r²SCAN", "program": "dft", "known_error": "In our tests on 21 metals, its reflectance near 633 nm missed the measured one by 4 percentage points in the median, but by 19 to 28 in copper, TiN and AuAl₂, and in an earlier test by 38 in VN."}, "notes": ["The spectrum is that of independent particles, without local fields or spin–orbit coupling. The free electrons' damping isn't calculated, but taken as 0.1 eV. The transitions between bands are smeared by 0.1 eV, and their lifetimes, which would smooth peaks and dips, are left out.", "A reflectance is a flat surface's at normal incidence, and the colour is that of its mirror reflection in daylight. They and ε are means over polarisations. The film is free-standing and has that mean ε, and the sunlight is AM1.5G. The sphere is far smaller than the wavelength, and a value for a range is a mean over photon energy.", "The lowest plasmon is taken as the first energy at which ε₁ rises through zero with an ε₂ under 2, or under 5 if that zero is sharp. The strongest peak of energy loss can lie far higher. Over 8 eV ε₁ often grazes zero, so the plasmon can be many eV wide, and another zero could have counted. Its energy hasn't been tested against measurement."], "structure": {"cell": {"a": 4.176, "b": 10.085, "c": 6.431}, "sites": [["Zr", "4c", 0, 0.0543, 0.25], ["Ti", "8f", 0, 0.358, 0.0382], ["Ni", "4c", 0, 0.7873, 0.25]], "relaxed_in": "r²SCAN", "starting_structure": "a calculated one from the Alexandria database"}, "values": {"unscreened_plasma_energy_of_free_electrons_eV": 2.99, "least_unscreened_plasma_energy_over_polarisations_eV": 2.29, "polarisation_of_plasmon_and_onset": "along c", "lowest_plasmon_eV": 15.62, "interband_onset_eV": null, "reflectance_percent": {"450 nm": 53, "550 nm": 55, "633 nm": 60, "650 nm": 60}, "permittivity_at_633_nm": {"ε1": -0.82, "ε2": 28}, "interband_ε2": {"0.5 eV": 40, "0.75 eV": 40, "1 eV": 41, "1.25 eV": 39, "1.5 eV": 34, "2 eV": 27, "3 eV": 19, "5 eV": 8.7}, "plasmonic_quality_−ε1/ε2_at_633_nm": 0.03, "colour_CIELAB": {"L*": 79, "a*": 3, "b*": 3, "C*": 4}, "sunlight_absorbed_by_an_opaque_piece_percent": 41, "daylight_through_a_10_nm_film_percent": 20, "width_of_hyperbolic_range_eV": 0.0, "absorption_of_a_small_sphere_in_water_um2_per_um3": {"400 to 700 nm": 12, "700 to 1350 nm": 3.7}, "mean_interband_ε2_from_800_to_2500_nm": 39}, "ground_state": {"method": "r²SCAN", "program": "dft", "energy_above_hull_meV_per_atom": 16, "magnetic_order": "none"}, "notes_on_the_results": {"notes": ["The free electrons' plasma energy is 2.99 eV (2.3 along a, 3.2 along b and 3.4 along c). The plasmon is given for light polarised along c, where the crystal conducts best. That polarisation's ε₁ first rises through zero at 0.45 eV, but with an ε₂ of 68 that is too damped to count as a plasmon. The lowest zero that is sharp, or has little loss, is the plasmon at 15.62 eV.", "For light polarised along c, the ε₂ of the transitions between bands is already over 1 at 0.3 eV, the lowest energy that is looked at, so no onset is given. A clear window, in which it stays under 1 just above the plasmon, is looked for only where the plasmon lies under 5 eV.", "At 633 nm, by axis, ε is 3.9 + 32i along a, −1.3 + 28i along b and −5.0 + 25i along c.", "The absorption of a small sphere of it in water has no strong, clear peak between 0.5 and 5 eV, but rises to 57 μm² per μm³ by 5 eV. The sphere's plasmon needs ε₁ near −3.5 and a small ε₂.", "From 1.41 eV to 2.56 eV, ε₁ is negative for one polarisation and positive for another, and that is the widest of several such stretches. But to count as hyperbolic it has to be larger in size than ε₂ in both, and no such range is 0.05 eV wide. Within that stretch it comes nearest at 1.68 eV, where ε is 12 + 29i along a, 6.5 + 26i along b and −7.7 + 31i along c."]}, "run_times": {"this_property": ["r²SCAN single point with independent-particle optics (8 atoms, 540 k-points, 81 empty bands, k·p interpolation between the k-points): 21 min on 4 vCPUs (AMD EPYC)."]}}